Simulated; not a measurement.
{"material": "Sr₀.₅Pb₀.₅SnO₃/LaAl₀.₅Sc₀.₅O₃ on GdScO₃(001)", "family": "junctions of perovskite oxides", "design": {"substrate": "GdScO3", "face": "001", "first": "Sr0.5Pb0.5SnO3", "second": "LaAl0.5Sc0.5O3"}, "junction": "Sr₀.₅Pb₀.₅SnO₃/LaAl₀.₅Sc₀.₅O₃ on GdScO₃(001)", "structure": "perovskite", "substrate": "GdScO₃", "face": "(001)", "method": {"program": "dft", "version": "0.2.0 for most permittivities and relaxations of superlattices", "settings": "PAW at 520 eV. Each layer is relaxed in r²SCAN as a strained bulk crystal. Its band edges are those of a dielectric-dependent hybrid, which is PBE0 with its share of exact exchange set once to the inverse of the layer's electronic permittivity in r²SCAN. r²SCAN adds the shifts from a finer k-mesh and from spin–orbit coupling. The potentials at the atoms of an r²SCAN superlattice line up the two layers, whose middles are held while the interfaces relax, and the barriers are the mean of its two interfaces'."}, "check_against_measurements": {"summary": "The barrier for holes was compared with five measured junctions (Schafranek et al., 2011; Treske et al., 2015; Baniecki et al., 2017; Kim et al., 2019; Hoffmann et al., 2026), which are too few for a verdict. Two of the five are photoemission values that their authors think 0.3 and 0.4 eV too small, and two more junctions were left out since laboratories disagree. Its mean error was 0.58 eV in a value, more than the measured values' mean size of 0.34 eV, and 0.43 eV in a change between two junctions, which beats predicting no change (0.73 eV) only through one of the five. Two barriers calculated as 1.1 eV were measured as 0.16 and 0.30 eV, and one calculated as −0.54 eV as 0.15 eV. HSE06, which hadn't been chosen beforehand, did better on the same five, with 0.37 eV in a value and 0.16 eV in a change. The barrier for electrons did worse than predicting no change, with a mean error of 1.2 eV on six junctions, whose values were derived from valence offsets and gaps, or from tunnelling fits that their authors call underestimates (Kim et al., 2017 and 2019; Cho et al., 2021). Alloys and the gaps are unchecked.", "properties": {"barrier for holes": {"bar": "missed, with too few cases, an error in a change of 0.43 eV, against a bar of 0.35 and 0.73 for predicting no change, and an error in a value of 0.58 eV, against a bar of 0.17", "least_change_taken_as_resolved": "0.75 eV"}}, "failed": {"barrier for electrons": "an error in a change of 0.83 eV, against a bar of 0.13 and 0.27 for predicting no change"}}, "warnings": "An alloy is one small ordered cell, the interfaces are undoped, and the atoms don't vibrate. Whether a layer could be grown, or would relax its strain, separate or take another structure, is untested. Each bulk layer keeps a centre of inversion, so a ferroelectric is calculated unpolarised. The superlattice's free planes can polarise. In five junctions with a titanate, barring their moves in the plane changed the r²SCAN line-up by up to 0.05 eV. Relaxed in the DFT code's r²SCAN, eleven alloys' lattice constants lay from 0.1% below to 0.8% above the interpolated ones, so an alloy's strains can be out by that much. Two B cations in equal amounts are in rock-salt order, whose gap may be far from a random alloy's. The layers share an AO plane at one interface and a BO₂ plane at the other, and the barriers are the mean of the two. Those planes leave no charge even where the cations' valences differ, so any electron gas is left out.", "definitions": "The barrier for electrons is the second layer's conduction edge less the first's, and that for holes is the first's valence edge less the second's. Of the four methods, the last is the result, and the only one that the check against measurements speaks of. The substrate only sets the lattice in the plane. Strain is positive under tension, against a lattice that in an alloy is interpolated linearly between calculated ones.", "barriers_from_the_first_layer_into_the_second_eV": {"r²SCAN": {"electrons": 2.246, "holes": 0.17}, "HSE06": {"electrons": 2.418, "holes": 0.386}, "dielectric-dependent hybrid": {"electrons": 2.467, "holes": 0.416}, "that hybrid with spin–orbit coupling": {"electrons": 2.484, "holes": 0.419}}, "calculated_alignment": "straddling (type I)", "layers": [{"material": "Sr₀.₅Pb₀.₅SnO₃", "is_an_ordered_model_of_an_alloy": true, "strains_along_the_cell_vectors_in_the_plane_percent": [-2.44, -2.44], "principal_strains_in_the_plane_percent": [-2.44, -2.44], "strain_along_the_growth_percent": 2.87, "mean_bonds_A": {"Sn–O": 2.049}, "mean_B_O_B_angles_degrees": {"in the plane": 155.4, "across the plane": 171.2}, "electronic_permittivity_r2scan": 4.71, "share_of_exact_exchange": 0.212, "orbitals_of_the_edges_r2scan": {"valence": {"O 2s": 0.008, "O 2p": 0.702, "Sn 5p": 0.012, "Pb 6s": 0.275}, "conduction": {"O 2s": 0.168, "O 2p": 0.211, "Sn 5s": 0.569, "Sr 5s": 0.016, "Pb 6s": 0.033}}, "gap_eV": {"r²SCAN": 2.352, "HSE06": 3.009, "dielectric-dependent hybrid": 3.407, "that hybrid with spin–orbit coupling": 3.392}, "structure_before_relaxing_A": {"symbols": ["O", "O", "O", "O", "O", "O", "O", "O", "O", "O", "O", "O", "Sn", "Sn", "Sn", "Sn", "Sr", "Pb", "Sr", "Pb"], "cell": [[5.601, 0.0, 0.0], [0.0, 5.601, 0.0], [0.0, 0.0, 8.240162]], "positions": [[1.260225, 1.540275, -0.206004], [4.060725, 1.260225, 0.206004], [1.540275, 4.340775, -0.206004], [4.340775, 4.060725, 0.206004], [0.28005, 0.0, 2.06004], [2.52045, 2.8005, 2.06004], [1.540275, 1.260225, 4.326085], [4.340775, 1.540275, 3.914077], [1.260225, 4.060725, 4.326085], [4.060725, 4.340775, 3.914077], [-0.28005, 0.0, 6.180121], [3.08055, 2.8005, 6.180121], [0.0, 0.0, 0.0], [2.8005, 2.8005, 0.0], [0.0, 0.0, 4.120081], [2.8005, 2.8005, 4.120081], [2.8005, 0.0, 2.06004], [0.0, 2.8005, 2.06004], [2.8005, 0.0, 6.180121], [0.0, 2.8005, 6.180121]]}, "structure_after_relaxing_A": {"symbols": ["O", "O", "O", "O", "O", "O", "O", "O", "O", "O", "O", "O", "Sn", "Sn", "Sn", "Sn", "Sr", "Pb", "Sr", "Pb"], "cell": [[5.601, 0.0, 0.0], [0.0, 5.601, 0.0], [0.0, -0.052432, 8.351656]], "positions": [[1.115985, 1.632796, 8.261898], [3.885767, 1.086882, 0.077953], [1.715233, 4.461686, 8.273703], [4.485015, 3.915772, 0.089758], [0.136291, -0.013108, 2.087914], [2.616365, 2.787392, 2.087914], [1.715233, 1.060666, 4.253781], [4.485015, 1.659012, 4.08607], [1.115985, 3.889556, 4.265586], [3.885767, 4.487902, 4.097875], [5.464709, -0.039324, 6.263742], [2.984635, 2.761176, 6.263742], [0.0, 0.0, -0.0], [2.8005, 2.8005, 0.0], [0.0, -0.026216, 4.175828], [2.8005, 2.774284, 4.175828], [2.791661, -0.013108, 2.087914], [0.070198, 2.787392, 2.087914], [2.809339, -0.039324, 6.263742], [-0.070198, 2.761176, 6.263742]]}}, {"material": "LaAl₀.₅Sc₀.₅O₃", "is_an_ordered_model_of_an_alloy": true, "strains_along_the_cell_vectors_in_the_plane_percent": [0.96, 0.96], "principal_strains_in_the_plane_percent": [0.96, 0.96], "strain_along_the_growth_percent": -0.67, "mean_bonds_A": {"Al–O": 1.928, "Sc–O": 2.089}, "mean_B_O_B_angles_degrees": {"in the plane": 158.4, "across the plane": 155.1}, "electronic_permittivity_r2scan": 4.54, "share_of_exact_exchange": 0.22, "orbitals_of_the_edges_r2scan": {"valence": {"O 2p": 0.953, "La 5p": 0.021, "La 5d": 0.02}, "conduction": {"O 2p": 0.03, "Sc 3d": 0.366, "La 5d": 0.069, "La 4f": 0.532}}, "gap_eV": {"r²SCAN": 4.768, "HSE06": 5.813, "dielectric-dependent hybrid": 6.29, "that hybrid with spin–orbit coupling": 6.295}, "structure_before_relaxing_A": {"symbols": ["O", "O", "O", "O", "O", "O", "O", "O", "O", "O", "O", "O", "Al", "Sc", "Sc", "Al", "La", "La", "La", "La"], "cell": [[5.601, 0.0, 0.0], [0.0, 5.601, 0.0], [0.0, 0.0, 7.801369]], "positions": [[1.260225, 1.540275, -0.195036], [4.060725, 1.260225, 0.195036], [1.540275, 4.340775, -0.195036], [4.340775, 4.060725, 0.195036], [0.280048, 0.0, 1.950342], [2.520452, 2.8005, 1.950342], [1.260225, 1.540275, 4.09572], [4.060725, 1.260225, 3.705649], [1.540275, 4.340775, 4.09572], [4.340775, 4.060725, 3.705649], [-0.280048, 0.0, 5.851027], [3.080548, 2.8005, 5.851027], [0.0, 0.0, 0.0], [2.8005, 2.8005, 0.0], [0.0, 0.0, 3.900685], [2.8005, 2.8005, 3.900685], [2.8005, 0.0, 1.950342], [0.0, 2.8005, 1.950342], [2.8005, 0.0, 5.851027], [0.0, 2.8005, 5.851027]]}, "structure_after_relaxing_A": {"symbols": ["O", "O", "O", "O", "O", "O", "O", "O", "O", "O", "O", "O", "Al", "Sc", "Sc", "Al", "La", "La", "La", "La"], "cell": [[5.601, 0.0, 0.0], [0.0, 5.601, 0.0], [0.024069, 0.0, 7.793633]], "positions": [[1.213247, 1.50235, 7.479831], [4.116672, 1.196721, 0.308491], [1.508398, 4.404279, 7.485142], [4.411823, 4.09865, 0.313802], [0.427779, 0.075113, 1.862198], [2.384756, 2.875613, 2.034618], [1.328207, 1.603779, 4.205307], [4.001712, 1.29815, 3.583015], [1.623357, 4.30285, 4.210618], [4.296863, 3.997221, 3.588326], [5.197291, -0.075113, 5.931435], [3.240313, 2.725387, 5.759015], [0.0, 0.0, -0.0], [2.8005, 2.8005, 0.0], [0.012035, 0.0, 3.896816], [2.812535, 2.8005, 3.896816], [2.839315, -0.137529, 1.953857], [-0.026781, 2.662971, 1.942959], [2.785754, 0.137529, 5.839776], [0.05085, 2.938029, 5.850674]]}}], "superlattice": {"thicknesses_A": {"LaAl₀.₅Sc₀.₅O₃": 21.4, "Sr₀.₅Pb₀.₅SnO₃": 27.1}, "atoms_held": [1, 3, 6, 8, 11, 14, 17, 20, 23, 26, 29, 31, 34, 36, 39, 42, 45, 48, 51, 53, 56, 59, 63, 66, 70, 73, 76, 79, 82, 85, 89, 92, 95, 98, 102, 105, 108, 111, 115, 118], "structure_before_relaxing_A": {"symbols": ["O", "O", "O", "O", "O", "O", "O", "O", "O", "O", "O", "O", "O", "O", "O", "O", "O", "O", "O", "O", "O", "O", "O", "O", "O", "O", "O", "O", "O", "O", "O", "O", "O", "Al", "Al", "Al", "Sc", "Sc", "Sc", "Sc", "Sc", "Al", "Al", "Al", "La", "La", "La", "La", "La", "La", "La", "La", "La", "La", "La", "O", "O", "O", "O", "O", "O", "O", "O", "O", "O", "O", "O", "O", "O", "O", "O", "O", "O", "O", "O", "O", "O", "O", "O", "O", "O", "O", "O", "O", "O", "O", "O", "O", "O", "O", "O", "O", "O", "O", "Sn", "Sn", "Sn", "Sn", "Sn", "Sn", "Sn", "Sn", "Sn", "Sn", "Sn", "Sn", "Sn", "Sr", "Sr", "Sr", "Pb", "Pb", "Pb", "Sr", "Sr", "Sr", "Sr", "Pb", "Pb", "Pb"], "cell": [[5.601, 0.0, 0.0], [0.0, 5.601, 0.0], [0.06619, -0.170404, 48.575373]], "positions": [[1.255367, 1.331946, 48.261571], [1.213247, 1.50235, 7.479831], [1.237316, 1.50235, 15.273464], [4.140741, 1.196721, 8.102124], [4.16481, 1.196721, 15.895757], [1.550518, 4.233875, 48.266882], [1.508398, 4.404279, 7.485142], [1.532467, 4.404279, 15.278775], [4.435892, 4.09865, 8.107435], [4.459961, 4.09865, 15.901068], [0.427779, 0.075113, 1.862198], [0.451848, 0.075113, 9.655831], [0.475917, 0.075113, 17.449464], [2.384756, 2.875613, 2.034618], [2.408825, 2.875613, 9.828251], [2.432894, 2.875613, 17.621884], [1.328207, 1.603779, 4.205307], [1.352276, 1.603779, 11.99894], [1.376345, 1.603779, 19.792573], [4.001712, 1.29815, 3.583015], [4.025781, 1.29815, 11.376648], [4.04985, 1.29815, 19.170281], [1.623357, 4.30285, 4.210618], [1.647426, 4.30285, 12.004251], [1.671495, 4.30285, 19.797884], [4.296863, 3.997221, 3.588326], [4.320932, 3.997221, 11.381959], [4.345001, 3.997221, 19.175592], [5.197291, 5.525887, 5.931435], [5.22136, 5.525887, 13.725068], [3.240313, 2.725387, 5.759015], [3.264382, 2.725387, 13.552648], [3.288451, 2.725387, 21.346281], [-0.0, -0.0, 0.0], [0.024069, -0.0, 7.793633], [0.048138, -0.0, 15.587266], [2.824569, 2.8005, 7.793633], [2.848638, 2.8005, 15.587266], [0.012035, -0.0, 3.896816], [0.036104, -0.0, 11.690449], [0.060173, -0.0, 19.484082], [2.812535, 2.8005, 3.896816], [2.836604, 2.8005, 11.690449], [2.860673, 2.8005, 19.484082], [2.839315, 5.463471, 1.953857], [2.863384, 5.463471, 9.74749], [2.887453, 5.463471, 17.541123], [5.574219, 2.662971, 1.942959], [5.598288, 2.662971, 9.736592], [5.622357, 2.662971, 17.530225], [2.785754, 0.137529, 5.839776], [2.809823, 0.137529, 13.633409], [0.05085, 2.938029, 5.850674], [0.074919, 2.938029, 13.644307], [0.098988, 2.938029, 21.43794], [1.182175, 1.67212, 23.430647], [1.182175, 1.619688, 31.782303], [1.182175, 1.567256, 40.133959], [3.951957, 1.073774, 23.598358], [3.951957, 1.021342, 31.950014], [3.951957, 0.96891, 40.30167], [3.885767, 1.086882, 0.077953], [1.781423, 4.50101, 23.442452], [1.781423, 4.448578, 31.794108], [1.781423, 4.396146, 40.145764], [4.551205, 3.902664, 23.610163], [4.551205, 3.850232, 31.961819], [4.551205, 3.7978, 40.313475], [4.485015, 3.915772, 0.089758], [0.202481, -0.026216, 25.608319], [0.202481, -0.078648, 33.959975], [0.202481, -0.13108, 42.311631], [2.682555, 2.774284, 25.608319], [2.682555, 2.721852, 33.959975], [2.682555, 2.66942, 42.311631], [1.781423, 1.047558, 27.774186], [1.781423, 0.995126, 36.125842], [1.781423, 0.942694, 44.477498], [4.551205, 1.645904, 27.606475], [4.551205, 1.593472, 35.958131], [4.551205, 1.54104, 44.309787], [1.182175, 3.876448, 27.785991], [1.182175, 3.824016, 36.137647], [1.182175, 3.771584, 44.489303], [3.951957, 4.474794, 27.61828], [3.951957, 4.422362, 35.969936], [3.951957, 4.36993, 44.321592], [5.530899, 0.0, 21.432491], [5.530899, -0.052432, 29.784147], [5.530899, -0.104864, 38.135803], [5.530899, -0.157296, 46.487459], [3.050825, 2.748068, 29.784147], [3.050825, 2.695636, 38.135803], [3.050825, 2.643204, 46.487459], [0.06619, -0.013108, 23.520405], [0.06619, -0.06554, 31.872061], [0.06619, -0.117972, 40.223717], [2.86669, 2.787392, 23.520405], [2.86669, 2.73496, 31.872061], [2.86669, 2.682528, 40.223717], [2.8005, 2.8005, -0.0], [0.06619, -0.039324, 27.696233], [0.06619, -0.091756, 36.047889], [0.06619, -0.144188, 44.399545], [2.86669, 2.761176, 27.696233], [2.86669, 2.708744, 36.047889], [2.86669, 2.656312, 44.399545], [2.857851, -0.026216, 25.608319], [2.857851, -0.078648, 33.959975], [2.857851, -0.13108, 42.311631], [0.136388, 2.774284, 25.608319], [0.136388, 2.721852, 33.959975], [0.136388, 2.66942, 42.311631], [2.875529, 0.0, 21.432491], [2.875529, -0.052432, 29.784147], [2.875529, -0.104864, 38.135803], [2.875529, -0.157296, 46.487459], [5.596992, 2.748068, 29.784147], [5.596992, 2.695636, 38.135803], [5.596992, 2.643204, 46.487459]]}, "structure_after_relaxing_A": {"symbols": ["O", "O", "O", "O", "O", "O", "O", "O", "O", "O", "O", "O", "O", "O", "O", "O", "O", "O", "O", "O", "O", "O", "O", "O", "O", "O", "O", "O", "O", "O", "O", "O", "O", "Al", "Al", "Al", "Sc", "Sc", "Sc", "Sc", "Sc", "Al", "Al", "Al", "La", "La", "La", "La", "La", "La", "La", "La", "La", "La", "La", "O", "O", "O", "O", "O", "O", "O", "O", "O", "O", "O", "O", "O", "O", "O", "O", "O", "O", "O", "O", "O", "O", "O", "O", "O", "O", "O", "O", "O", "O", "O", "O", "O", "O", "O", "O", "O", "O", "O", "Sn", "Sn", "Sn", "Sn", "Sn", "Sn", "Sn", "Sn", "Sn", "Sn", "Sn", "Sn", "Sn", "Sr", "Sr", "Sr", "Pb", "Pb", "Pb", "Sr", "Sr", "Sr", "Sr", "Pb", "Pb", "Pb"], "cell": [[5.601, 0.0, 0.0], [0.0, 5.601, 0.0], [0.06619, -0.170404, 48.575373]], "positions": [[1.588726, 1.00714, 48.421149], [1.213247, 1.50235, 7.479831], [1.224796, 1.515255, 15.272969], [4.140741, 1.196721, 8.102124], [4.153021, 1.188492, 15.898294], [1.329446, 3.926408, 48.415099], [1.508398, 4.404279, 7.485142], [1.539017, 4.416948, 15.284798], [4.435892, 4.09865, 8.107435], [4.465697, 4.098388, 15.905771], [0.330148, -0.021519, 1.840732], [0.451848, 0.075113, 9.655831], [0.465452, 0.080063, 17.448111], [2.461263, 2.827994, 1.985296], [2.408825, 2.875613, 9.828251], [2.452132, 2.852461, 17.609278], [1.288536, 1.650471, 4.133964], [1.352276, 1.603779, 11.99894], [1.380927, 1.588135, 19.752626], [3.9489, 1.253183, 3.597135], [4.025781, 1.29815, 11.376648], [4.093229, 1.36447, 19.218921], [1.669722, 4.337325, 4.13315], [1.647426, 4.30285, 12.004251], [1.582289, 4.217797, 19.733963], [4.347437, 3.941858, 3.599771], [4.320932, 3.997221, 11.381959], [4.290667, 4.032285, 19.222943], [5.207609, 5.520219, 5.917455], [5.22136, 5.525887, 13.725068], [3.220633, 2.722939, 5.749269], [3.264382, 2.725387, 13.552648], [3.231711, 2.762062, 21.443293], [0.039932, -0.017378, -0.063087], [0.024069, 0.0, 7.793633], [0.044932, 0.006425, 15.588739], [2.824569, 2.8005, 7.793633], [2.850946, 2.805574, 15.590291], [-0.008209, 0.017823, 3.86632], [0.036104, 0.0, 11.690449], [0.074817, 0.004678, 19.47606], [2.835247, 2.804038, 3.885212], [2.836604, 2.8005, 11.690449], [2.828566, 2.797682, 19.483449], [2.786285, 5.54473, 1.904482], [2.863384, 5.463471, 9.74749], [2.888309, 5.486788, 17.565085], [5.603792, 2.782488, 1.895367], [5.598288, 2.662971, 9.736592], [5.63125, 2.685996, 17.542768], [2.783918, 0.1444, 5.824953], [2.809823, 0.137529, 13.633409], [0.051353, 2.952143, 5.836479], [0.074919, 2.938029, 13.644307], [0.073171, 2.924424, 21.336674], [1.179906, 1.674465, 23.229109], [1.182175, 1.619688, 31.782303], [1.180732, 1.570625, 40.143213], [3.945395, 1.067036, 23.719016], [3.951957, 1.021342, 31.950014], [3.955393, 0.970905, 40.329772], [4.33089, 1.391104, 0.24654], [1.738712, 4.448727, 23.313277], [1.781423, 4.448578, 31.794108], [1.785863, 4.398723, 40.140905], [4.583871, 3.864067, 23.68473], [4.551205, 3.850232, 31.961819], [4.551645, 3.798525, 40.323209], [4.167938, 4.284238, 0.242476], [0.286655, -0.069843, 25.60476], [0.202481, -0.078648, 33.959975], [0.239591, -0.217327, 42.35019], [2.623887, 2.791634, 25.591975], [2.682555, 2.721852, 33.959975], [2.655798, 2.682926, 42.33252], [1.786177, 1.034318, 27.790019], [1.781423, 0.995126, 36.125842], [1.784064, 0.929034, 44.557221], [4.534262, 1.61546, 27.570606], [4.551205, 1.593472, 35.958131], [4.543328, 1.519053, 44.273485], [1.188836, 3.871228, 27.812157], [1.182175, 3.824016, 36.137647], [1.193037, 3.767645, 44.598407], [3.97462, 4.44458, 27.593239], [3.951957, 4.422362, 35.969936], [3.96374, 4.347389, 44.310943], [5.366457, -0.1068, 21.525305], [5.519558, -0.059158, 29.782742], [5.530899, -0.104864, 38.135803], [5.451542, -0.295478, 46.582387], [3.060412, 2.745303, 29.779188], [3.050825, 2.695636, 38.135803], [3.114879, 2.677605, 46.487096], [0.050722, -0.006072, 23.536716], [0.06619, -0.06554, 31.872061], [0.071989, -0.113826, 40.247663], [2.889661, 2.780787, 23.493667], [2.86669, 2.73496, 31.872061], [2.864375, 2.68349, 40.235195], [2.802868, 2.751754, -0.065544], [0.074826, -0.045618, 27.696932], [0.06619, -0.091756, 36.047889], [0.056637, -0.137753, 44.478484], [2.861737, 2.74665, 27.686178], [2.86669, 2.708744, 36.047889], [2.878008, 2.638391, 44.413463], [2.856934, -0.062301, 25.62322], [2.857851, -0.078648, 33.959975], [2.861703, -0.124093, 42.343202], [0.12641, 2.793362, 25.610837], [0.136388, 2.721852, 33.959975], [0.124462, 2.7341, 42.33453], [2.844334, 0.09833, 21.378603], [2.882197, -0.064972, 29.784546], [2.875529, -0.104864, 38.135803], [2.862605, -0.230085, 46.547196], [5.593936, 2.745658, 29.792159], [5.596992, 2.695636, 38.135803], [5.674782, 2.759798, 46.539547]]}}, "run_times": ["r²SCAN relaxation of a strained layer in the DFT code, 4 runs (20 atoms): 29 to 124 s each on 16 vCPUs (AMD EPYC, Intel Xeon).", "r²SCAN bands and permittivity of a strained layer in the DFT code, 2 runs (20 atoms): 94 to 97 s each on 16 vCPUs (Intel Xeon).", "r²SCAN, HSE06, dielectric-dependent hybrid and spin–orbit levels of a strained layer in the DFT code, 2 runs (20 atoms): 214 to 277 s each on 16 vCPUs (Intel Xeon).", "r²SCAN relaxation of the superlattice (120 atoms): 571 s on 16 vCPUs (Intel Xeon)."]}